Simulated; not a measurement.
{"material": "amorphous Al₀.₅B₀.₅O₀.₃₃N₀.₇₈ on 4H-SiC", "family": "amorphous insulators on GaN and silicon carbide", "design": {"channel": "4H-SiC", "host": "B", "guest": "Al", "share": 0.5, "nitrogen": 0.7}, "what": "one periodic stack of amorphous Al₀.₅B₀.₅O₀.₃₃N₀.₇₈ and 4H-SiC(0001), with two interfaces", "formula": "Al32B32C120H24N56O24Si120", "method": "Quenched from the melt with the learned potential PET-MAD, and partly relaxed in r²SCAN with the channel's inner planes held. The barriers use this stack's line-up, HSE06 edges for the channel, and dielectric-dependent PBE0 edges for the vibrating glass. The channel is two mirrored halves, whose backs are capped with hydrogen and face each other across a gap.", "check_against_measurements": {"summary": "Barriers for holes were compared with 18 photoemission values from three groups, mostly of simple oxides on GaN. A change of insulator within one group's values was 0.63 eV off, against 1.03 eV for predicting no change, but among the metal oxides alone it was hardly better than predicting no change. Barriers for electrons failed the same check (1.6 eV off, no better than no change), and oxynitrides, the interface's own dipole and the other properties are unchecked.", "properties": {"barrier for holes": {"bar": "missed, with an error in a change of 0.63 eV, where 0.5 was allowed and predicting no change gives 1.03", "least_change_taken_as_resolved": "0.65 eV"}}, "failed": {"barrier for electrons": "an error in a change of 1.63 eV, against a bar of 0.50 and 1.60 for predicting no change"}}, "known_limit": "Against 12 measured cases on GaN and SiC, ten of this method's conduction edges were within about 0.8 eV, as often high as low. MgO's was about 3 eV too low, and that of an oxide of Al and Ti 1.5 eV too high. So a change in the barrier for electrons between insulators was no better than predicting none.", "caveats": ["By our own rule, a cell is partly crystallised if its cations' strongest Bragg peak is over half a perfect crystal's. Glassy ones have 0.15 to 0.4 of it, and some lie between.", "The hybrid's gaps of these glasses can miss those of real films by about 2 eV either way. Silica's is 9.9 eV against a measured 8.9 (Afanas'ev and Stesmans, 2000), and MgO's barriers on GaN are 2.3 eV for holes and 0.1 for electrons, against a measured 1.2 and 2.8 (Supardan and colleagues, 2019)."], "quench_ps": 13.8, "partly_crystallised": false, "strongest_bragg_peak_of_the_cations": 0.147, "barriers_ev": {"electrons": 0.724, "holes": 1.406}, "r2scan_gap_at_one_k_point_ev": 1.901, "largest_force_left_ev_angstrom": 0.413, "structure_from_learned_potential": {"lattice_angstrom": [[9.228, 5.328, 0.0], [-9.228, 5.328, 0.0], [0.0, 0.0, 46.012]], "sites_fractional": [["Si", 0.9997, 0.5019, 0.5963], ["Si", 0.1651, 0.8414, 0.5946], ["Si", 0.9992, 0.0106, 0.5956], ["Si", 0.1625, 0.3387, 0.5972], ["Si", 0.3318, 0.6747, 0.5955], ["Si", 0.3318, 0.1756, 0.5968], ["Si", 0.5004, 0.5011, 0.5953], ["Si", 0.6622, 0.8272, 0.5964], ["Si", 0.5067, 0.0108, 0.596], ["Si", 0.6676, 0.3322, 0.596], ["Si", 0.8343, 0.6789, 0.5972], ["Si", 0.8323, 0.1646, 0.5947], ["C", 0.1647, 0.6713, 0.582], ["C", 0.3356, 0.007, 0.5829], ["C", 0.167, 0.1749, 0.5819], ["C", 0.3327, 0.5057, 0.5831], ["C", 0.5012, 0.8385, 0.583], ["C", 0.5013, 0.3356, 0.5819], ["C", 0.6663, 0.6678, 0.5816], ["C", 0.8274, 0.9961, 0.5816], ["C", 0.67, 0.1706, 0.581], ["C", 0.8336, 0.5068, 0.5843], ["C", 0.9998, 0.8415, 0.582], ["C", 0.9973, 0.3357, 0.5818], ["Si", 0.1662, 0.6671, 0.5409], ["Si", 0.3339, 0.0016, 0.5413], ["Si", 0.1669, 0.1685, 0.5412], ["Si", 0.3328, 0.5007, 0.5415], ["Si", 0.5007, 0.8344, 0.5412], ["Si", 0.4999, 0.3334, 0.5411], ["Si", 0.6671, 0.667, 0.5409], ["Si", 0.8318, 0.9985, 0.5409], ["Si", 0.6672, 0.1673, 0.5405], ["Si", 0.8332, 0.5014, 0.5418], ["Si", 0.9996, 0.8347, 0.541], ["Si", 0.9996, 0.3337, 0.541], ["C", 0.1667, 0.5, 0.5273], ["C", 0.3333, 0.8333, 0.5273], ["C", 0.1667, 1.0, 0.5273], ["C", 0.3333, 0.3333, 0.5273], ["C", 0.5, 0.6667, 0.5273], ["C", 0.5, 0.1667, 0.5273], ["C", 0.6667, 0.5, 0.5273], ["C", 0.8333, 0.8333, 0.5273], ["C", 0.6667, 1.0, 0.5273], ["C", 0.8333, 0.3333, 0.5273], ["C", 0.0, 0.6667, 0.5273], ["C", 0.0, 0.1667, 0.5273], ["Si", 0.1667, 0.5, 0.4861], ["Si", 0.3333, 0.8333, 0.4861], ["Si", 0.1667, 1.0, 0.4861], ["Si", 0.3333, 0.3333, 0.4861], ["Si", 0.5, 0.6667, 0.4861], ["Si", 0.5, 0.1667, 0.4861], ["Si", 0.6667, 0.5, 0.4861], ["Si", 0.8333, 0.8333, 0.4861], ["Si", 0.6667, 1.0, 0.4861], ["Si", 0.8333, 0.3333, 0.4861], ["Si", 0.0, 0.6667, 0.4861], ["Si", 0.0, 0.1667, 0.4861], ["C", 0.1667, 0.6667, 0.4724], ["C", 0.3333, 0.0, 0.4724], ["C", 0.1667, 0.1667, 0.4724], ["C", 0.3333, 0.5, 0.4724], ["C", 0.5, 0.8333, 0.4724], ["C", 0.5, 0.3333, 0.4724], ["C", 0.6667, 0.6667, 0.4724], ["C", 0.8333, 0.0, 0.4724], ["C", 0.6667, 0.1667, 0.4724], ["C", 0.8333, 0.5, 0.4724], ["C", 0.0, 0.8333, 0.4724], ["C", 0.0, 0.3333, 0.4724], ["Si", 0.1667, 0.6667, 0.4314], ["Si", 0.3333, 0.0, 0.4314], ["Si", 0.1667, 0.1667, 0.4314], ["Si", 0.3333, 0.5, 0.4314], ["Si", 0.5, 0.8333, 0.4314], ["Si", 0.5, 0.3333, 0.4314], ["Si", 0.6667, 0.6667, 0.4314], ["Si", 0.8333, 0.0, 0.4314], ["Si", 0.6667, 0.1667, 0.4314], ["Si", 0.8333, 0.5, 0.4314], ["Si", 0.0, 0.8333, 0.4314], ["Si", 0.0, 0.3333, 0.4314], ["C", 1.0, 0.5, 0.4179], ["C", 0.1667, 0.8333, 0.4179], ["C", 0.0, 0.0, 0.4179], ["C", 0.1667, 0.3333, 0.4179], ["C", 0.3333, 0.6667, 0.4179], ["C", 0.3333, 0.1667, 0.4179], ["C", 0.5, 0.5, 0.4179], ["C", 0.6667, 0.8333, 0.4179], ["C", 0.5, 1.0, 0.4179], ["C", 0.6667, 0.3333, 0.4179], ["C", 0.8333, 0.6667, 0.4179], ["C", 0.8333, 0.1667, 0.4179], ["Si", 1.0, 0.5, 0.3767], ["Si", 0.1667, 0.8333, 0.3767], ["Si", 0.0, 0.0, 0.3767], ["Si", 0.1667, 0.3333, 0.3767], ["Si", 0.3333, 0.6667, 0.3767], ["Si", 0.3333, 0.1667, 0.3767], ["Si", 0.5, 0.5, 0.3767], ["Si", 0.6667, 0.8333, 0.3767], ["Si", 0.5, 1.0, 0.3767], ["Si", 0.6667, 0.3333, 0.3767], ["Si", 0.8333, 0.6667, 0.3767], ["Si", 0.8333, 0.1667, 0.3767], ["C", 0.1667, 0.6667, 0.363], ["C", 0.3333, 0.0, 0.363], ["C", 0.1667, 0.1667, 0.363], ["C", 0.3333, 0.5, 0.363], ["C", 0.5, 0.8333, 0.363], ["C", 0.5, 0.3333, 0.363], ["C", 0.6667, 0.6667, 0.363], ["C", 0.8333, 0.0, 0.363], ["C", 0.6667, 0.1667, 0.363], ["C", 0.8333, 0.5, 0.363], ["C", 0.0, 0.8333, 0.363], ["C", 0.0, 0.3333, 0.363], ["H", 0.1667, 0.6667, 0.3397], ["H", 0.3333, 0.0, 0.3397], ["H", 0.1667, 0.1667, 0.3397], ["H", 0.3333, 0.5, 0.3397], ["H", 0.5, 0.8333, 0.3397], ["H", 0.5, 0.3333, 0.3397], ["H", 0.6667, 0.6667, 0.3397], ["H", 0.8333, 0.0, 0.3397], ["H", 0.6667, 0.1667, 0.3397], ["H", 0.8333, 0.5, 0.3397], ["H", 0.0, 0.8333, 0.3397], ["H", 0.0, 0.3333, 0.3397], ["Si", 0.9947, 0.5015, 0.9986], ["Si", 0.1652, 0.8327, 0.0], ["Si", 0.0058, 0.0113, 0.0015], ["Si", 0.1701, 0.3353, 0.0015], ["Si", 0.336, 0.6715, 0.0004], ["Si", 0.3341, 0.167, 0.0009], ["Si", 0.5, 0.499, 0.9984], ["Si", 0.6648, 0.8314, 0.0019], ["Si", 0.5014, 0.002, 0.0024], ["Si", 0.6646, 0.3373, 0.9979], ["Si", 0.8346, 0.6843, 0.9979], ["Si", 0.8345, 0.1684, 0.0012], ["C", 0.1642, 0.6662, 0.0136], ["C", 0.3322, 0.9986, 0.0135], ["C", 0.1709, 0.1711, 0.0154], ["C", 0.3355, 0.5028, 0.013], ["C", 0.5014, 0.8365, 0.0153], ["C", 0.5004, 0.3339, 0.0137], ["C", 0.6649, 0.6652, 0.014], ["C", 0.8348, 0.0025, 0.0141], ["C", 0.6689, 0.1722, 0.0134], ["C", 0.8303, 0.507, 0.0114], ["C", 0.0042, 0.8415, 0.0135], ["C", 0.0003, 0.3356, 0.0132], ["Si", 0.1659, 0.6664, 0.0545], ["Si", 0.3326, 0.9992, 0.0549], ["Si", 0.1677, 0.1674, 0.0556], ["Si", 0.3342, 0.5005, 0.0544], ["Si", 0.5, 0.8335, 0.0554], ["Si", 0.5008, 0.334, 0.0545], ["Si", 0.6662, 0.6653, 0.0546], ["Si", 0.8337, 0.0005, 0.0551], ["Si", 0.6673, 0.1683, 0.0548], ["Si", 0.8322, 0.5016, 0.0535], ["Si", 0.0006, 0.8343, 0.0547], ["Si", 1.0, 0.334, 0.0547], ["C", 0.1667, 0.5, 0.0683], ["C", 0.3333, 0.8333, 0.0683], ["C", 0.1667, 1.0, 0.0683], ["C", 0.3333, 0.3333, 0.0683], ["C", 0.5, 0.6667, 0.0683], ["C", 0.5, 0.1667, 0.0683], ["C", 0.6667, 0.5, 0.0683], ["C", 0.8333, 0.8333, 0.0683], ["C", 0.6667, 1.0, 0.0683], ["C", 0.8333, 0.3333, 0.0683], ["C", 0.0, 0.6667, 0.0683], ["C", 0.0, 0.1667, 0.0683], ["Si", 0.1667, 0.5, 0.1094], ["Si", 0.3333, 0.8333, 0.1094], ["Si", 0.1667, 1.0, 0.1094], ["Si", 0.3333, 0.3333, 0.1094], ["Si", 0.5, 0.6667, 0.1094], ["Si", 0.5, 0.1667, 0.1094], ["Si", 0.6667, 0.5, 0.1094], ["Si", 0.8333, 0.8333, 0.1094], ["Si", 0.6667, 1.0, 0.1094], ["Si", 0.8333, 0.3333, 0.1094], ["Si", 0.0, 0.6667, 0.1094], ["Si", 0.0, 0.1667, 0.1094], ["C", 0.1667, 0.6667, 0.1232], ["C", 0.3333, 0.0, 0.1232], ["C", 0.1667, 0.1667, 0.1232], ["C", 0.3333, 0.5, 0.1232], ["C", 0.5, 0.8333, 0.1232], ["C", 0.5, 0.3333, 0.1232], ["C", 0.6667, 0.6667, 0.1232], ["C", 0.8333, 0.0, 0.1232], ["C", 0.6667, 0.1667, 0.1232], ["C", 0.8333, 0.5, 0.1232], ["C", 0.0, 0.8333, 0.1232], ["C", 0.0, 0.3333, 0.1232], ["Si", 0.1667, 0.6667, 0.1642], ["Si", 0.3333, 0.0, 0.1642], ["Si", 0.1667, 0.1667, 0.1642], ["Si", 0.3333, 0.5, 0.1642], ["Si", 0.5, 0.8333, 0.1642], ["Si", 0.5, 0.3333, 0.1642], ["Si", 0.6667, 0.6667, 0.1642], ["Si", 0.8333, 0.0, 0.1642], ["Si", 0.6667, 0.1667, 0.1642], ["Si", 0.8333, 0.5, 0.1642], ["Si", 0.0, 0.8333, 0.1642], ["Si", 0.0, 0.3333, 0.1642], ["C", 1.0, 0.5, 0.1777], ["C", 0.1667, 0.8333, 0.1777], ["C", 0.0, 0.0, 0.1777], ["C", 0.1667, 0.3333, 0.1777], ["C", 0.3333, 0.6667, 0.1777], ["C", 0.3333, 0.1667, 0.1777], ["C", 0.5, 0.5, 0.1777], ["C", 0.6667, 0.8333, 0.1777], ["C", 0.5, 1.0, 0.1777], ["C", 0.6667, 0.3333, 0.1777], ["C", 0.8333, 0.6667, 0.1777], ["C", 0.8333, 0.1667, 0.1777], ["Si", 1.0, 0.5, 0.2189], ["Si", 0.1667, 0.8333, 0.2189], ["Si", 0.0, 0.0, 0.2189], ["Si", 0.1667, 0.3333, 0.2189], ["Si", 0.3333, 0.6667, 0.2189], ["Si", 0.3333, 0.1667, 0.2189], ["Si", 0.5, 0.5, 0.2189], ["Si", 0.6667, 0.8333, 0.2189], ["Si", 0.5, 1.0, 0.2189], ["Si", 0.6667, 0.3333, 0.2189], ["Si", 0.8333, 0.6667, 0.2189], ["Si", 0.8333, 0.1667, 0.2189], ["C", 0.1667, 0.6667, 0.2326], ["C", 0.3333, 0.0, 0.2326], ["C", 0.1667, 0.1667, 0.2326], ["C", 0.3333, 0.5, 0.2326], ["C", 0.5, 0.8333, 0.2326], ["C", 0.5, 0.3333, 0.2326], ["C", 0.6667, 0.6667, 0.2326], ["C", 0.8333, 0.0, 0.2326], ["C", 0.6667, 0.1667, 0.2326], ["C", 0.8333, 0.5, 0.2326], ["C", 0.0, 0.8333, 0.2326], ["C", 0.0, 0.3333, 0.2326], ["H", 0.1667, 0.6667, 0.2559], ["H", 0.3333, 0.0, 0.2559], ["H", 0.1667, 0.1667, 0.2559], ["H", 0.3333, 0.5, 0.2559], ["H", 0.5, 0.8333, 0.2559], ["H", 0.5, 0.3333, 0.2559], ["H", 0.6667, 0.6667, 0.2559], ["H", 0.8333, 0.0, 0.2559], ["H", 0.6667, 0.1667, 0.2559], ["H", 0.8333, 0.5, 0.2559], ["H", 0.0, 0.8333, 0.2559], ["H", 0.0, 0.3333, 0.2559], ["O", 0.1608, 0.311, 0.9657], ["N", 0.6573, 0.8226, 0.9656], ["Al", 0.3428, 0.417, 0.8918], ["O", 0.3093, 0.8634, 0.67], ["N", 0.0266, 0.3373, 0.8164], ["N", 0.1129, 0.4515, 0.736], ["Al", 0.51, 0.3027, 0.8691], ["N", 0.3502, 0.7451, 0.7767], ["N", 0.4755, 0.6508, 0.8367], ["Al", 0.8372, 0.4487, 0.9371], ["B", 0.7017, 0.9066, 0.9067], ["N", 0.55, 0.6141, 0.6804], ["Al", 0.8545, 0.5509, 0.6561], ["O", 0.6814, 0.4817, 0.6747], ["O", 0.338, 0.1657, 0.9656], ["N", 0.0429, 0.6658, 0.8672], ["N", 0.9604, 0.0272, 0.7241], ["B", 0.0383, 0.2191, 0.8933], ["O", 0.4637, 0.4396, 0.8629], ["O", 0.1612, 0.5085, 0.6739], ["B", 0.7788, 0.7934, 0.6511], ["Al", 0.3154, 0.032, 0.6577], ["N", 0.0034, 0.1943, 0.9251], ["N", 0.3488, 0.0466, 0.7843], ["B", 0.4751, 0.6743, 0.6969], ["Al", 0.1597, 0.1117, 0.7107], ["N", 0.7962, 0.8686, 0.9201], ["Al", 0.2675, 0.6429, 0.7416], ["O", 0.6967, 0.8984, 0.8746], ["B", 0.3282, 0.0955, 0.7593], ["O", 0.1922, 0.1626, 0.8247], ["N", 0.5986, 0.9528, 0.9176], ["N", 0.8109, 0.2695, 0.9201], ["B", 0.9476, 0.714, 0.8817], ["N", 0.652, 0.3216, 0.9583], ["Al", 0.01, 0.8567, 0.6619], ["Al", 0.4978, 0.8534, 0.6501], ["N", 0.3311, 0.189, 0.6343], ["Al", 0.5509, 0.9452, 0.8789], ["B", 0.9738, 0.4119, 0.7367], ["B", 0.3376, 0.8068, 0.6948], ["O", 0.1622, 0.3281, 0.8836], ["Al", 0.5099, 0.8384, 0.9502], ["N", 0.5179, 0.2263, 0.8333], ["N", 0.1929, 0.6602, 0.9112], ["N", 0.992, 0.5074, 0.9618], ["B", 0.7656, 0.8095, 0.9498], ["N", 0.8337, 0.37, 0.7401], ["Al", 0.5375, 0.5929, 0.7427], ["Al", 0.4784, 0.1394, 0.7145], ["B", 0.0717, 0.7075, 0.7081], ["B", 0.8931, 0.2191, 0.9352], ["N", 0.3895, 0.589, 0.7225], ["N", 0.994, 0.0336, 0.6322], ["N", 0.6387, 0.7879, 0.6366], ["O", 0.3333, 0.7062, 0.6315], ["N", 0.8412, 0.7058, 0.6354], ["Al", 0.3157, 0.1006, 0.8206], ["Al", 0.6863, 0.4071, 0.8135], ["N", 0.6062, 0.523, 0.8198], ["O", 0.4946, 0.474, 0.9631], ["N", 0.5249, 0.026, 0.6339], ["B", 0.0717, 0.6518, 0.8984], ["N", 0.3191, 0.1394, 0.7327], ["B", 0.6275, 0.546, 0.6937], ["B", 0.8901, 0.3018, 0.8074], ["Al", 0.1697, 0.6528, 0.9504], ["N", 0.8337, 0.0328, 0.824], ["N", 0.8432, 0.8503, 0.6782], ["O", 0.5154, 0.0031, 0.9662], ["N", 0.6576, 0.309, 0.6334], ["B", 0.2427, 0.1203, 0.9114], ["B", 0.9105, 0.0968, 0.6456], ["O", 0.8319, 0.1465, 0.63], ["O", 0.2223, 0.2843, 0.6928], ["N", 0.4661, 0.797, 0.6887], ["B", 0.7525, 0.0143, 0.798], ["O", 0.9372, 0.4076, 0.8686], ["B", 0.0718, 0.1825, 0.9522], ["B", 0.2151, 0.7016, 0.7923], ["B", 0.4261, 0.6769, 0.8629], ["B", 0.0457, 0.7168, 0.7586], ["N", 0.7568, 0.2681, 0.7991], ["N", 0.5927, 0.6696, 0.7779], ["Al", 0.4736, 0.315, 0.9469], ["O", 0.1581, 0.8449, 0.6308], ["B", 0.1042, 0.4394, 0.647], ["O", 0.7229, 0.5182, 0.7786], ["B", 0.5803, 0.1674, 0.6482], ["N", 0.1614, 0.021, 0.6778], ["O", 0.1507, 0.8159, 0.9631], ["N", 0.1187, 0.9945, 0.9137], ["N", 0.3675, 0.2581, 0.9083], ["N", 0.9499, 0.6584, 0.9125], ["Al", 0.2121, 0.435, 0.7035], ["O", 0.6592, 0.3495, 0.8901], ["O", 0.8481, 0.5071, 0.8335], ["B", 0.6437, 0.5834, 0.7917], ["N", 0.9486, 0.1089, 0.8715], ["N", 0.3416, 0.6921, 0.9641], ["Al", 0.6116, 0.121, 0.8247], ["B", 0.5566, 0.6268, 0.6483], ["Al", 0.9436, 0.9499, 0.8927], ["N", 0.8488, 0.7466, 0.9622], ["N", 0.6903, 0.1093, 0.8598], ["N", 0.018, 0.6855, 0.6786], ["Al", 0.7346, 0.1877, 0.7571], ["N", 0.1475, 0.3442, 0.6346], ["B", 0.9359, 0.5182, 0.8547], ["N", 0.394, 0.6078, 0.8919], ["Al", 0.6544, 0.1444, 0.9444], ["N", 0.5576, 0.0784, 0.7418], ["Al", 0.7859, 0.52, 0.7415], ["N", 0.6387, 0.5287, 0.7237], ["O", 0.9128, 0.8049, 0.8706], ["Al", 0.0312, 0.1533, 0.8323], ["N", 0.8198, 0.0691, 0.7684], ["N", 0.0183, 0.5097, 0.6343], ["Al", 0.0168, 0.8227, 0.9397], ["Al", 0.2186, 0.7755, 0.8473], ["N", 0.5027, 0.1711, 0.6755], ["N", 0.105, 0.727, 0.7836], ["Al", 0.4549, 0.9558, 0.7717], ["N", 0.5104, 0.5008, 0.6324], ["Al", 0.1622, 0.6923, 0.6521], ["N", 0.2255, 0.7507, 0.7162], ["B", 0.1161, 0.4827, 0.8195], ["N", 0.3745, 0.7851, 0.869], ["N", 0.1922, 0.6243, 0.8208], ["B", 0.8949, 0.9936, 0.6917], ["B", 0.3128, 0.6797, 0.8946], ["Al", 0.1602, 0.1843, 0.6548], ["O", 0.271, 0.9499, 0.8418], ["B", 0.517, 0.541, 0.839], ["Al", 0.5165, 0.3435, 0.6504], ["N", 0.9269, 0.1179, 0.6762], ["N", 0.9727, 0.6804, 0.7333], ["B", 0.7924, 0.0398, 0.856], ["N", 0.5904, 0.9609, 0.8012], ["B", 0.8931, 0.0444, 0.7469], ["Al", 0.7702, 0.2766, 0.882], ["O", 0.8254, 0.167, 0.9639], ["O", 0.0218, 0.0501, 0.9657], ["Al", 0.5044, 0.7477, 0.8004]]}, "structure_after_r2scan": {"lattice_angstrom": [[9.228, 5.328, 0.0], [-9.228, 5.328, 0.0], [0.0, 0.0, 46.012]], "sites_fractional": [["Si", 0.9998, 0.4955, 0.5955], ["Si", 0.1645, 0.8346, 0.5944], ["Si", 0.9981, 0.0057, 0.5955], ["Si", 0.1619, 0.3324, 0.5965], ["Si", 0.3315, 0.6689, 0.5951], ["Si", 0.3318, 0.169, 0.5961], ["Si", 0.5001, 0.4955, 0.5949], ["Si", 0.6621, 0.8212, 0.5962], ["Si", 0.5051, 0.0038, 0.5957], ["Si", 0.6669, 0.326, 0.5955], ["Si", 0.8345, 0.6721, 0.5964], ["Si", 0.8318, 0.1601, 0.5944], ["C", 0.1646, 0.6662, 0.5817], ["C", 0.3345, 0.0007, 0.5826], ["C", 0.167, 0.1692, 0.5816], ["C", 0.3325, 0.5008, 0.5829], ["C", 0.5009, 0.833, 0.5828], ["C", 0.5009, 0.3305, 0.5815], ["C", 0.6662, 0.6627, 0.5813], ["C", 0.8265, 0.9915, 0.5814], ["C", 0.6688, 0.1647, 0.5808], ["C", 0.8333, 0.5008, 0.5838], ["C", 1.0, 0.8368, 0.5819], ["C", 0.9968, 0.3301, 0.5812], ["Si", 0.1662, 0.6663, 0.5407], ["Si", 0.3337, 0.0005, 0.5412], ["Si", 0.1669, 0.1674, 0.541], ["Si", 0.3328, 0.4999, 0.5413], ["Si", 0.5009, 0.8336, 0.5411], ["Si", 0.5, 0.3326, 0.5409], ["Si", 0.667, 0.6664, 0.5407], ["Si", 0.8315, 0.9976, 0.5408], ["Si", 0.667, 0.1662, 0.5405], ["Si", 0.8331, 0.5002, 0.5416], ["Si", 0.9998, 0.8342, 0.541], ["Si", 0.9994, 0.3326, 0.5408], ["C", 0.1667, 0.5, 0.5273], ["C", 0.3333, 0.8333, 0.5273], ["C", 0.1667, 1.0, 0.5273], ["C", 0.3333, 0.3333, 0.5273], ["C", 0.5, 0.6667, 0.5273], ["C", 0.5, 0.1667, 0.5273], ["C", 0.6667, 0.5, 0.5273], ["C", 0.8333, 0.8333, 0.5273], ["C", 0.6667, 1.0, 0.5273], ["C", 0.8333, 0.3333, 0.5273], ["C", 0.0, 0.6667, 0.5273], ["C", 0.0, 0.1667, 0.5273], ["Si", 0.1667, 0.5, 0.4861], ["Si", 0.3333, 0.8333, 0.4861], ["Si", 0.1667, 1.0, 0.4861], ["Si", 0.3333, 0.3333, 0.4861], ["Si", 0.5, 0.6667, 0.4861], ["Si", 0.5, 0.1667, 0.4861], ["Si", 0.6667, 0.5, 0.4861], ["Si", 0.8333, 0.8333, 0.4861], ["Si", 0.6667, 1.0, 0.4861], ["Si", 0.8333, 0.3333, 0.4861], ["Si", 0.0, 0.6667, 0.4861], ["Si", 0.0, 0.1667, 0.4861], ["C", 0.1667, 0.6667, 0.4724], ["C", 0.3333, 0.0, 0.4724], ["C", 0.1667, 0.1667, 0.4724], ["C", 0.3333, 0.5, 0.4724], ["C", 0.5, 0.8333, 0.4724], ["C", 0.5, 0.3333, 0.4724], ["C", 0.6667, 0.6667, 0.4724], ["C", 0.8333, 0.0, 0.4724], ["C", 0.6667, 0.1667, 0.4724], ["C", 0.8333, 0.5, 0.4724], ["C", 0.0, 0.8333, 0.4724], ["C", 0.0, 0.3333, 0.4724], ["Si", 0.1667, 0.6667, 0.4314], ["Si", 0.3333, 0.0, 0.4314], ["Si", 0.1667, 0.1667, 0.4314], ["Si", 0.3333, 0.5, 0.4314], ["Si", 0.5, 0.8333, 0.4314], ["Si", 0.5, 0.3333, 0.4314], ["Si", 0.6667, 0.6667, 0.4314], ["Si", 0.8333, 0.0, 0.4314], ["Si", 0.6667, 0.1667, 0.4314], ["Si", 0.8333, 0.5, 0.4314], ["Si", 0.0, 0.8333, 0.4314], ["Si", 0.0, 0.3333, 0.4314], ["C", 1.0, 0.5, 0.4179], ["C", 0.1667, 0.8333, 0.4179], ["C", 0.0, 0.0, 0.4179], ["C", 0.1667, 0.3333, 0.4179], ["C", 0.3333, 0.6667, 0.4179], ["C", 0.3333, 0.1667, 0.4179], ["C", 0.5, 0.5, 0.4179], ["C", 0.6667, 0.8333, 0.4179], ["C", 0.5, 1.0, 0.4179], ["C", 0.6667, 0.3333, 0.4179], ["C", 0.8333, 0.6667, 0.4179], ["C", 0.8333, 0.1667, 0.4179], ["Si", 1.0, 0.5, 0.3767], ["Si", 0.1667, 0.8333, 0.3767], ["Si", 0.0, 0.0, 0.3767], ["Si", 0.1667, 0.3333, 0.3767], ["Si", 0.3333, 0.6667, 0.3767], ["Si", 0.3333, 0.1667, 0.3767], ["Si", 0.5, 0.5, 0.3767], ["Si", 0.6667, 0.8333, 0.3767], ["Si", 0.5, 1.0, 0.3767], ["Si", 0.6667, 0.3333, 0.3767], ["Si", 0.8333, 0.6667, 0.3767], ["Si", 0.8333, 0.1667, 0.3767], ["C", 0.1667, 0.6667, 0.363], ["C", 0.3333, 0.0, 0.363], ["C", 0.1667, 0.1667, 0.363], ["C", 0.3333, 0.5, 0.363], ["C", 0.5, 0.8333, 0.363], ["C", 0.5, 0.3333, 0.363], ["C", 0.6667, 0.6667, 0.363], ["C", 0.8333, 0.0, 0.363], ["C", 0.6667, 0.1667, 0.363], ["C", 0.8333, 0.5, 0.363], ["C", 0.0, 0.8333, 0.363], ["C", 0.0, 0.3333, 0.363], ["H", 0.1667, 0.6667, 0.3397], ["H", 0.3333, 0.0, 0.3397], ["H", 0.1667, 0.1667, 0.3397], ["H", 0.3333, 0.5, 0.3397], ["H", 0.5, 0.8333, 0.3397], ["H", 0.5, 0.3333, 0.3397], ["H", 0.6667, 0.6667, 0.3397], ["H", 0.8333, 0.0, 0.3397], ["H", 0.6667, 0.1667, 0.3397], ["H", 0.8333, 0.5, 0.3397], ["H", 0.0, 0.8333, 0.3397], ["H", 0.0, 0.3333, 0.3397], ["Si", 0.9939, 0.4983, 0.9988], ["Si", 0.1638, 0.8289, 0.9994], ["Si", 0.0044, 0.0099, 0.0007], ["Si", 0.1678, 0.3327, 0.001], ["Si", 0.3355, 0.6694, 0.0002], ["Si", 0.333, 0.1632, 0.0021], ["Si", 0.4969, 0.4973, 0.999], ["Si", 0.6663, 0.8298, 0.0012], ["Si", 0.5, 0.9984, 0.0016], ["Si", 0.6633, 0.3399, 0.9989], ["Si", 0.8331, 0.68, 0.9977], ["Si", 0.8342, 0.1669, 0.0014], ["C", 0.1635, 0.664, 0.0135], ["C", 0.3314, 0.9944, 0.0136], ["C", 0.1695, 0.1691, 0.0151], ["C", 0.3328, 0.5006, 0.0132], ["C", 0.5021, 0.835, 0.0147], ["C", 0.4987, 0.3329, 0.0144], ["C", 0.6642, 0.6636, 0.0139], ["C", 0.8338, 0.0009, 0.0139], ["C", 0.6671, 0.1707, 0.0128], ["C", 0.8308, 0.5059, 0.0119], ["C", 0.0033, 0.8398, 0.0127], ["C", 0.9994, 0.3335, 0.0134], ["Si", 0.1658, 0.666, 0.0544], ["Si", 0.3324, 0.9979, 0.0549], ["Si", 0.1672, 0.1671, 0.0554], ["Si", 0.3333, 0.4999, 0.0545], ["Si", 0.5002, 0.8333, 0.0551], ["Si", 0.5005, 0.334, 0.0549], ["Si", 0.6661, 0.6651, 0.0545], ["Si", 0.8335, 0.0001, 0.055], ["Si", 0.6667, 0.1678, 0.0546], ["Si", 0.8323, 0.5015, 0.0538], ["Si", 0.0007, 0.8343, 0.0543], ["Si", 0.0, 0.3336, 0.0547], ["C", 0.1667, 0.5, 0.0683], ["C", 0.3333, 0.8333, 0.0683], ["C", 0.1667, 1.0, 0.0683], ["C", 0.3333, 0.3333, 0.0683], ["C", 0.5, 0.6667, 0.0683], ["C", 0.5, 0.1667, 0.0683], ["C", 0.6667, 0.5, 0.0683], ["C", 0.8333, 0.8333, 0.0683], ["C", 0.6667, 1.0, 0.0683], ["C", 0.8333, 0.3333, 0.0683], ["C", 0.0, 0.6667, 0.0683], ["C", 0.0, 0.1667, 0.0683], ["Si", 0.1667, 0.5, 0.1094], ["Si", 0.3333, 0.8333, 0.1094], ["Si", 0.1667, 1.0, 0.1094], ["Si", 0.3333, 0.3333, 0.1094], ["Si", 0.5, 0.6667, 0.1094], ["Si", 0.5, 0.1667, 0.1094], ["Si", 0.6667, 0.5, 0.1094], ["Si", 0.8333, 0.8333, 0.1094], ["Si", 0.6667, 1.0, 0.1094], ["Si", 0.8333, 0.3333, 0.1094], ["Si", 0.0, 0.6667, 0.1094], ["Si", 0.0, 0.1667, 0.1094], ["C", 0.1667, 0.6667, 0.1232], ["C", 0.3333, 0.0, 0.1232], ["C", 0.1667, 0.1667, 0.1232], ["C", 0.3333, 0.5, 0.1232], ["C", 0.5, 0.8333, 0.1232], ["C", 0.5, 0.3333, 0.1232], ["C", 0.6667, 0.6667, 0.1232], ["C", 0.8333, 0.0, 0.1232], ["C", 0.6667, 0.1667, 0.1232], ["C", 0.8333, 0.5, 0.1232], ["C", 0.0, 0.8333, 0.1232], ["C", 0.0, 0.3333, 0.1232], ["Si", 0.1667, 0.6667, 0.1642], ["Si", 0.3333, 0.0, 0.1642], ["Si", 0.1667, 0.1667, 0.1642], ["Si", 0.3333, 0.5, 0.1642], ["Si", 0.5, 0.8333, 0.1642], ["Si", 0.5, 0.3333, 0.1642], ["Si", 0.6667, 0.6667, 0.1642], ["Si", 0.8333, 0.0, 0.1642], ["Si", 0.6667, 0.1667, 0.1642], ["Si", 0.8333, 0.5, 0.1642], ["Si", 0.0, 0.8333, 0.1642], ["Si", 0.0, 0.3333, 0.1642], ["C", 1.0, 0.5, 0.1777], ["C", 0.1667, 0.8333, 0.1777], ["C", 0.0, 0.0, 0.1777], ["C", 0.1667, 0.3333, 0.1777], ["C", 0.3333, 0.6667, 0.1777], ["C", 0.3333, 0.1667, 0.1777], ["C", 0.5, 0.5, 0.1777], ["C", 0.6667, 0.8333, 0.1777], ["C", 0.5, 1.0, 0.1777], ["C", 0.6667, 0.3333, 0.1777], ["C", 0.8333, 0.6667, 0.1777], ["C", 0.8333, 0.1667, 0.1777], ["Si", 1.0, 0.5, 0.2189], ["Si", 0.1667, 0.8333, 0.2189], ["Si", 0.0, 0.0, 0.2189], ["Si", 0.1667, 0.3333, 0.2189], ["Si", 0.3333, 0.6667, 0.2189], ["Si", 0.3333, 0.1667, 0.2189], ["Si", 0.5, 0.5, 0.2189], ["Si", 0.6667, 0.8333, 0.2189], ["Si", 0.5, 1.0, 0.2189], ["Si", 0.6667, 0.3333, 0.2189], ["Si", 0.8333, 0.6667, 0.2189], ["Si", 0.8333, 0.1667, 0.2189], ["C", 0.1667, 0.6667, 0.2326], ["C", 0.3333, 0.0, 0.2326], ["C", 0.1667, 0.1667, 0.2326], ["C", 0.3333, 0.5, 0.2326], ["C", 0.5, 0.8333, 0.2326], ["C", 0.5, 0.3333, 0.2326], ["C", 0.6667, 0.6667, 0.2326], ["C", 0.8333, 0.0, 0.2326], ["C", 0.6667, 0.1667, 0.2326], ["C", 0.8333, 0.5, 0.2326], ["C", 0.0, 0.8333, 0.2326], ["C", 0.0, 0.3333, 0.2326], ["H", 0.1667, 0.6667, 0.2559], ["H", 0.3333, 0.0, 0.2559], ["H", 0.1667, 0.1667, 0.2559], ["H", 0.3333, 0.5, 0.2559], ["H", 0.5, 0.8333, 0.2559], ["H", 0.5, 0.3333, 0.2559], ["H", 0.6667, 0.6667, 0.2559], ["H", 0.8333, 0.0, 0.2559], ["H", 0.6667, 0.1667, 0.2559], ["H", 0.8333, 0.5, 0.2559], ["H", 0.0, 0.8333, 0.2559], ["H", 0.0, 0.3333, 0.2559], ["O", 0.1525, 0.3083, 0.965], ["N", 0.6624, 0.8215, 0.9647], ["Al", 0.3268, 0.3701, 0.8899], ["O", 0.3096, 0.8483, 0.6707], ["N", 0.0329, 0.2918, 0.8181], ["N", 0.1005, 0.4204, 0.7345], ["Al", 0.5557, 0.3323, 0.8498], ["N", 0.3354, 0.7057, 0.776], ["N", 0.4547, 0.6095, 0.8348], ["Al", 0.8374, 0.4505, 0.9376], ["B", 0.6781, 0.8588, 0.9029], ["N", 0.5473, 0.5968, 0.6804], ["Al", 0.8517, 0.5324, 0.6545], ["O", 0.682, 0.4693, 0.6739], ["O", 0.3402, 0.156, 0.9673], ["N", 0.0336, 0.6314, 0.8659], ["N", 0.9647, 0.0052, 0.7225], ["B", 0.0209, 0.1889, 0.8919], ["O", 0.4333, 0.3918, 0.8589], ["O", 0.1595, 0.4952, 0.6729], ["B", 0.7784, 0.7781, 0.6506], ["Al", 0.3183, 0.0171, 0.6566], ["N", 0.9924, 0.1897, 0.9237], ["N", 0.3196, 0.9948, 0.7804], ["B", 0.4692, 0.6519, 0.697], ["Al", 0.1606, 0.0921, 0.7088], ["N", 0.7779, 0.8291, 0.9171], ["Al", 0.2533, 0.6109, 0.7406], ["O", 0.6828, 0.8633, 0.8694], ["B", 0.3134, 0.061, 0.7566], ["O", 0.1901, 0.1159, 0.8262], ["N", 0.571, 0.8922, 0.9129], ["N", 0.788, 0.2544, 0.9197], ["B", 0.9402, 0.683, 0.8799], ["N", 0.6512, 0.3329, 0.9593], ["Al", 0.0091, 0.8356, 0.6617], ["Al", 0.4946, 0.8418, 0.651], ["N", 0.333, 0.1779, 0.6337], ["Al", 0.5313, 0.9046, 0.8755], ["B", 0.9611, 0.3795, 0.7355], ["B", 0.3329, 0.7864, 0.6953], ["O", 0.1475, 0.2764, 0.8783], ["Al", 0.5108, 0.8305, 0.9493], ["N", 0.5256, 0.199, 0.8217], ["N", 0.1821, 0.6281, 0.9106], ["N", 0.9899, 0.5007, 0.9619], ["B", 0.7581, 0.7913, 0.9482], ["N", 0.8201, 0.3348, 0.7386], ["Al", 0.5169, 0.5475, 0.7426], ["Al", 0.4822, 0.1258, 0.7141], ["B", 0.0645, 0.683, 0.7074], ["B", 0.879, 0.2096, 0.9339], ["N", 0.3789, 0.5606, 0.7217], ["N", 0.9904, 0.0291, 0.6318], ["N", 0.638, 0.7759, 0.6366], ["O", 0.3325, 0.6974, 0.6311], ["N", 0.842, 0.6938, 0.6346], ["Al", 0.3148, 0.0612, 0.8173], ["Al", 0.7117, 0.3594, 0.8057], ["N", 0.6047, 0.4881, 0.8221], ["O", 0.4859, 0.4715, 0.964], ["N", 0.519, 0.0152, 0.6339], ["B", 0.0623, 0.619, 0.8973], ["N", 0.3194, 0.1238, 0.7312], ["B", 0.6208, 0.5241, 0.6931], ["B", 0.8811, 0.1975, 0.8112], ["Al", 0.1691, 0.6407, 0.95], ["N", 0.8342, 0.0385, 0.8206], ["N", 0.8434, 0.8317, 0.6776], ["O", 0.5185, 0.0006, 0.9646], ["N", 0.6593, 0.3011, 0.6328], ["B", 0.2244, 0.0995, 0.915], ["B", 0.9011, 0.0851, 0.6459], ["O", 0.8293, 0.1418, 0.6297], ["O", 0.2133, 0.2624, 0.6906], ["N", 0.4606, 0.7753, 0.6893], ["B", 0.7381, 0.9762, 0.7946], ["O", 0.9207, 0.3705, 0.8677], ["B", 0.0633, 0.1804, 0.9513], ["B", 0.1976, 0.6581, 0.7911], ["B", 0.4042, 0.6301, 0.8616], ["B", 0.0291, 0.6809, 0.7577], ["N", 0.7699, 0.2202, 0.7978], ["N", 0.5708, 0.6139, 0.7786], ["Al", 0.4589, 0.3109, 0.9482], ["O", 0.1589, 0.8323, 0.6307], ["B", 0.1014, 0.4261, 0.6461], ["O", 0.7084, 0.4736, 0.7772], ["B", 0.5822, 0.1588, 0.6481], ["N", 0.1607, 0.0035, 0.6758], ["O", 0.1482, 0.805, 0.9624], ["N", 0.1024, 0.9682, 0.9135], ["N", 0.3382, 0.2387, 0.9146], ["N", 0.9415, 0.6315, 0.9112], ["Al", 0.2023, 0.4114, 0.7017], ["O", 0.6401, 0.3275, 0.8808], ["O", 0.8474, 0.4742, 0.83], ["B", 0.6297, 0.5346, 0.7926], ["N", 0.9282, 0.0719, 0.8713], ["N", 0.3422, 0.6887, 0.9639], ["Al", 0.6081, 0.0834, 0.8216], ["B", 0.5558, 0.6151, 0.6484], ["Al", 0.9296, 0.9148, 0.8914], ["N", 0.8436, 0.7306, 0.9612], ["N", 0.6742, 0.0777, 0.8589], ["N", 0.0155, 0.6663, 0.6777], ["Al", 0.7284, 0.1522, 0.7563], ["N", 0.1463, 0.333, 0.6337], ["B", 0.9286, 0.4827, 0.8526], ["N", 0.3715, 0.5587, 0.89], ["Al", 0.6547, 0.1653, 0.9495], ["N", 0.549, 0.0484, 0.7412], ["Al", 0.7737, 0.4853, 0.7392], ["N", 0.6225, 0.4913, 0.7228], ["O", 0.909, 0.7757, 0.8684], ["Al", 0.052, 0.1428, 0.8366], ["N", 0.8014, 0.0171, 0.7651], ["N", 0.0167, 0.4976, 0.6334], ["Al", 0.0099, 0.8013, 0.9388], ["Al", 0.2098, 0.7365, 0.8451], ["N", 0.5056, 0.1617, 0.6753], ["N", 0.0896, 0.6848, 0.7821], ["Al", 0.4384, 0.917, 0.7694], ["N", 0.51, 0.4905, 0.6321], ["Al", 0.1629, 0.6776, 0.6518], ["N", 0.2175, 0.7258, 0.716], ["B", 0.1045, 0.4372, 0.8189], ["N", 0.3568, 0.7392, 0.8675], ["N", 0.1733, 0.5798, 0.8193], ["B", 0.8882, 0.9717, 0.6909], ["B", 0.2997, 0.6395, 0.8938], ["Al", 0.1627, 0.1693, 0.6528], ["O", 0.2948, 0.9157, 0.8379], ["B", 0.4989, 0.505, 0.8374], ["Al", 0.5159, 0.3324, 0.6499], ["N", 0.9012, 0.0912, 0.6765], ["N", 0.9591, 0.6465, 0.732], ["B", 0.7785, 0.0129, 0.8556], ["N", 0.5798, 0.9173, 0.799], ["B", 0.8882, 0.0075, 0.7449], ["Al", 0.7468, 0.2487, 0.8807], ["O", 0.8219, 0.1689, 0.964], ["O", 0.0138, 0.0487, 0.965], ["Al", 0.4866, 0.7042, 0.7989]]}, "definitions": "The barrier for holes is the channel's valence edge less the insulator's, and that for electrons is the insulator's conduction edge less the channel's. By our own rule, the glass's valence edge passes over one filled level for every 20 anions, which in oxides usually puts it 0.2 to 0.7 eV under the highest, and with nitrogen can put it further. Its conduction edge passes over up to as many empty levels that are spread over fewer than ten atoms.", "run_times": ["r²SCAN and HSE06 on the channel's crystal (8 atoms): 8 s on 16 vCPUs (Intel Xeon).", "melt, quench and vibrations of the glass with PET-MAD, 6 runs (139 atoms): 1,760 to 4,435 s each on 4 vCPUs (AMD EPYC, Intel Xeon).", "r²SCAN relaxation of the glass in the DFT code, 6 runs (139 atoms): 171 to 433 s each on 16 vCPUs (AMD EPYC, Intel Xeon).", "levels of the glass in the DFT code, once with HSE06 and twice with dielectric-dependent PBE0, 6 runs (139 atoms): 123 to 656 s each on 16 vCPUs (AMD EPYC, Intel Xeon).", "melt and quench of the insulator on the channel with PET-MAD, 10 runs (312 atoms): 1,480 to 2,360 s each on 16 vCPUs (AMD EPYC).", "r²SCAN relaxation of the stack in the DFT code, 10 runs (408 atoms): 202 to 533 s each on 16 vCPUs (AMD EPYC, Intel Xeon)."]}